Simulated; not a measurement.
{"material": "amorphous SiO₂/largely crystalline HfO₂ with an oxide layer of 50% In and 50% Sc", "family": "dipole layers between amorphous silica and largely crystalline hafnia", "design": {"dopant": "In", "codopant": "Sc", "share": 50}, "added_cations_1e14_per_cm2": {"In": 3.63, "Sc": 3.63}, "method": "Learned potentials made this structure. NEP89 quenched the two films, and PET-MAD relaxed them, and then, with every mass set to 25 u, melted the middle of the stack at 5000 K, held it at 3200 K for 4.5 ps, cooled it to 1400 K in 9 ps and then to 100 K, and relaxed it. r²SCAN at 500 eV (PAW, Γ point, dipole correction) then relaxed it for up to 12 steps, towards 0.12 eV/Å. Atoms tagged 0 stayed where the potentials put them, and those tagged 2 moved as one body. The undoped stacks' and crystalline oxides' values were calculated beforehand in the DFT code, with the same PAW files. A threshold shift is the vacuum step of a blank, which is the same stack with a layer of HfO₂, less this stack's.", "check_against_measurements": "This method missed its check: for six elements, differences between mean shifts were 0.32 V off, where 0.25 was allowed and predicting no change gives 0.44. That supports a large change's direction, and not its size. The other quantities are unchecked. No measured shift was compared for In. Measured with Sc alone, in other stacks: −0.05 V for a whole film of its oxide, with fixed charge taken out (Adachi et al., ECS Transactions 11(4), 157, 2007).", "limits": "There is no silicon channel, gate metal or fixed charge, and the layer was put at the interface by hand. The potentials have no explicit long-range electrostatics. PET-MAD's energies favour large dipoles more than r²SCAN's do, so it probably exaggerates differences between layers. The slab's free faces can set its gap. The melt's height is fixed by an assumed volume for each oxide, which the added thickness mostly repeats.", "note": "This is one small glass. Its step scatters from glass to glass by 0.6 to 1.2 V, depending on the layer, so only the mean of many is a prediction. A state's shares are as the DFT code divides it among the atoms, and another division would give other shares.", "zero_of_the_shifts": "The blank only adds HfO₂ to HfO₂, which should shift nothing, yet its vacuum step lies 0.26 ± 0.05 V from that of the stack with no layer, for an unknown cause. So the zero of these shifts is unsure by about that much, and those from the blank were mostly more negative than the measured ones. This layer's mean shift is negative from the blank and positive from the stack with no layer, so the calculation doesn't show which way it moves a threshold.", "threshold_shift_of_all_cells_V": {"mean": -0.08, "standard_error": 0.066, "cells": 127, "mean_from_the_stack_with_no_layer": 0.192}, "r2SCAN": {"vacuum_step_hafnia_less_silica_eV": -0.743, "slab_gap_eV": 2.813, "highest_filled_state_shares": {"O": 0.94, "Si": 0.0, "Hf": 0.05, "In": 0.0, "Sc": 0.0}, "lowest_empty_state_shares": {"O": 0.51, "Si": 0.01, "Hf": 0.04, "In": 0.41, "Sc": 0.03}, "threshold_shift_V": -0.639, "largest_force_left_eV_per_angstrom": 0.119, "dopants": {"In": {"effective_coordination_number": 4.62, "oxygen_bond_angstrom": 2.115, "share_of_its_oxygens_on_Si": 0.53, "share_of_its_oxygens_on_Hf": 0.47}, "Sc": {"effective_coordination_number": 4.51, "oxygen_bond_angstrom": 2.04, "share_of_its_oxygens_on_Si": 0.65, "share_of_its_oxygens_on_Hf": 0.41}}, "Si_O_Si_bridges": 37, "oxygens_on_one_Si": 22, "O_O_bonds": 0}, "structure_from_the_learned_potentials": {"cell_angstrom": [10.5, 10.5, 29.0], "elements": "O O O O O O O O Si O Si O O O Si O Si O O Si O Si O O Si Si Si O O O Si O O O Si O Si O O O Si O O O O O O O O Si Si Si Si O Si O O O O Si O O Si O Si O Si O O O Si Si Hf O O Hf Hf O O O O Hf O O O O O Hf O Hf O O O O Hf O O Hf O Hf O Hf O O O O O O Hf O O O O Hf Hf Hf O Hf O O Hf O O O Hf O Hf O O O Hf Hf O O Hf O Hf O O O Hf O Hf O O In In Sc O O In O O O Sc In O O O Sc Sc O O O", "tags": "00101010110110110010100000011110010101010110100010100010111100111010101121212222121221211112112121121212221122221211212211212212212211211112121111111111111111111111", "positions_angstrom": [[5.346, 7.885, 5.606], [6.791, 5.822, 6.007], [8.988, 1.116, 10.383], [0.037, 2.566, 6.822], [8.209, 1.578, 13.001], [3.437, 4.273, 8.241], [6.275, 5.49, 12.258], [1.665, 0.792, 5.854], [5.369, 9.78, 12.878], [6.525, 1.659, 10.261], [1.586, 2.216, 6.616], [7.153, 4.813, 9.886], [4.335, 8.525, 13.351], [2.336, 8.826, 7.352], [7.598, 0.588, 9.651], [2.2, 3.799, 10.276], [7.77, 0.373, 6.454], [4.191, 5.452, 5.982], [4.687, 4.756, 10.431], [1.474, 7.513, 7.829], [5.26, 2.651, 12.264], [8.383, 5.905, 6.276], [7.542, 0.557, 8.05], [5.347, 9.317, 7.802], [9.937, 8.491, 6.066], [5.214, 8.133, 8.917], [2.143, 9.734, 5.991], [0.622, 5.648, 12.143], [6.079, 7.264, 10.176], [3.883, 8.467, 9.816], [2.682, 8.454, 13.565], [5.153, 6.782, 8.002], [8.458, 3.424, 8.141], [3.981, 2.028, 9.897], [2.932, 2.97, 9.056], [6.781, 9.342, 15.768], [5.375, 6.476, 6.404], [5.577, 0.339, 14.02], [8.534, 5.994, 7.901], [2.146, 8.533, 12.001], [9.028, 3.075, 6.643], [2.456, 7.082, 14.476], [9.74, 4.795, 10.055], [8.937, 9.77, 6.155], [3.042, 6.355, 11.234], [9.098, 7.178, 5.529], [3.725, 9.862, 5.55], [1.899, 6.135, 7.049], [8.733, 6.611, 11.603], [8.52, 4.809, 9.011], [9.33, 0.785, 11.952], [2.922, 4.879, 6.81], [5.168, 9.394, 6.174], [10.449, 7.977, 7.52], [5.49, 9.07, 16.722], [0.84, 8.941, 5.287], [7.267, 9.571, 10.029], [0.167, 1.493, 12.592], [3.122, 4.277, 12.683], [3.21, 4.759, 11.135], [6.382, 10.398, 5.741], [2.355, 1.893, 8.002], [2.638, 7.771, 10.621], [4.841, 0.081, 11.56], [4.94, 4.346, 19.022], [8.192, 1.866, 5.946], [5.082, 1.616, 11.007], [2.261, 3.598, 6.018], [1.547, 7.472, 9.452], [8.988, 4.465, 5.791], [9.654, 5.296, 11.636], [6.014, 5.67, 10.642], [3.947, 2.457, 23.288], [1.749, 5.318, 17.413], [2.658, 4.21, 23.658], [8.227, 5.801, 19.499], [1.281, 4.209, 22.188], [0.159, 9.459, 21.892], [7.939, 5.952, 21.698], [7.933, 9.454, 21.697], [4.94, 4.928, 17.461], [3.943, 9.457, 23.289], [2.285, 9.719, 14.46], [5.412, 5.958, 21.89], [5.097, 7.707, 23.709], [7.679, 6.001, 17.536], [2.685, 9.457, 21.706], [9.92, 2.279, 14.21], [10.39, 2.512, 17.81], [10.036, 0.526, 17.258], [0.167, 4.003, 14.94], [7.903, 7.706, 23.65], [6.634, 0.553, 20.034], [1.349, 7.9, 20.098], [1.28, 7.71, 22.19], [10.136, 6.184, 19.097], [2.652, 0.707, 23.66], [2.739, 2.394, 19.571], [2.906, 7.484, 18.154], [3.949, 5.957, 23.286], [9.186, 0.65, 19.14], [6.532, 4.209, 22.183], [8.728, 3.906, 19.63], [10.344, 7.71, 23.713], [5.099, 4.208, 23.711], [2.655, 7.71, 23.661], [4.3, 10.193, 16.828], [4.932, 7.63, 16.324], [9.192, 9.457, 23.281], [2.689, 5.961, 21.705], [0.161, 2.46, 21.892], [5.408, 9.46, 21.893], [2.607, 2.246, 17.518], [9.194, 2.458, 23.282], [3.519, 6.143, 16.442], [2.686, 0.602, 15.829], [5.095, 0.709, 23.713], [5.406, 0.858, 18.495], [7.902, 0.71, 23.646], [10.342, 0.708, 23.71], [2.36, 9.264, 19.044], [2.773, 4.443, 15.374], [7.905, 4.211, 23.659], [7.348, 7.666, 19.991], [6.525, 0.709, 22.181], [7.936, 2.466, 21.698], [7.841, 9.514, 19.484], [0.164, 5.96, 21.897], [10.346, 4.207, 23.712], [4.82, 2.694, 19.103], [1.278, 0.709, 22.188], [9.193, 5.956, 23.284], [3.628, 1.956, 14.891], [8.982, 9.166, 17.665], [6.528, 7.709, 22.18], [6.257, 4.738, 19.841], [1.59, 5.984, 19.328], [3.61, 0.361, 19.367], [1.227, 1.046, 20.045], [2.687, 2.455, 21.706], [1.328, 3.492, 16.61], [5.409, 2.46, 21.892], [9.918, 2.46, 19.823], [1.117, 3.859, 19.991], [1.346, 10.081, 17.486], [6.678, 4.931, 16.051], [8.108, 7.778, 16.452], [6.925, 1.075, 15.209], [4.954, 5.502, 14.869], [6.138, 9.309, 18.233], [1.57, 5.249, 13.818], [6.626, 8.725, 12.731], [7.64, 6.521, 14.914], [3.414, 4.599, 19.521], [4.371, 3.52, 14.084], [5.978, 6.972, 13.741], [0.866, 1.553, 15.58], [9.029, 4.081, 12.582], [9.333, 9.712, 12.168], [8.102, 8.418, 11.389], [7.164, 3.41, 12.628], [6.419, 1.582, 17.0], [6.667, 3.316, 14.628], [8.946, 1.042, 15.586]]}, "structure_after_r2SCAN": {"cell_angstrom": [10.5, 10.5, 29.0], "elements": "O O O O O O O O Si O Si O O O Si O Si O O Si O Si O O Si Si Si O O O Si O O O Si O Si O O O Si O O O O O O O O Si Si Si Si O Si O O O O Si O O Si O Si O Si O O O Si Si Hf O O Hf Hf O O O O Hf O O O O O Hf O Hf O O O O Hf O O Hf O Hf O Hf O O O O O O Hf O O O O Hf Hf Hf O Hf O O Hf O O O Hf O Hf O O O Hf Hf O O Hf O Hf O O O Hf O Hf O O In In Sc O O In O O O Sc In O O O Sc Sc O O O", "tags": "00101010110110110010100000011110010101010110100010100010111100111010101121212222121221211112112121121212221122221211212211212212212211211112121111111111111111111111", "positions_angstrom": [[5.346, 7.885, 5.606], [6.791, 5.822, 6.007], [9.008, 1.041, 10.325], [0.037, 2.566, 6.822], [8.203, 1.644, 12.878], [3.437, 4.273, 8.241], [6.252, 5.533, 12.225], [1.665, 0.792, 5.854], [5.333, 9.875, 12.778], [6.569, 1.711, 10.243], [1.586, 2.216, 6.616], [7.169, 4.787, 9.917], [4.286, 8.646, 13.229], [2.336, 8.826, 7.352], [7.587, 0.586, 9.639], [2.195, 3.815, 10.257], [7.77, 0.373, 6.454], [4.191, 5.452, 5.982], [4.682, 4.82, 10.363], [1.474, 7.513, 7.829], [5.28, 2.734, 12.175], [8.383, 5.905, 6.276], [7.542, 0.557, 8.05], [5.347, 9.317, 7.802], [9.937, 8.491, 6.066], [5.214, 8.133, 8.917], [2.143, 9.734, 5.991], [0.612, 5.804, 12.065], [6.106, 7.279, 10.143], [3.884, 8.473, 9.802], [2.647, 8.603, 13.472], [5.153, 6.782, 8.002], [8.458, 3.424, 8.141], [4.025, 2.071, 9.838], [2.932, 2.97, 9.056], [6.85, 9.53, 15.567], [5.375, 6.476, 6.404], [5.543, 0.457, 13.89], [8.534, 5.994, 7.901], [2.089, 8.616, 11.917], [9.028, 3.075, 6.643], [2.442, 7.242, 14.393], [9.774, 4.814, 10.008], [8.937, 9.77, 6.155], [3.053, 6.406, 11.238], [9.098, 7.178, 5.529], [3.725, 9.862, 5.55], [1.899, 6.135, 7.049], [8.677, 6.611, 11.503], [8.52, 4.809, 9.011], [9.324, 0.777, 11.911], [2.922, 4.879, 6.81], [5.168, 9.394, 6.174], [10.449, 7.977, 7.52], [5.542, 9.266, 16.504], [0.84, 8.941, 5.287], [7.176, 9.586, 10.008], [0.169, 1.5, 12.486], [3.111, 4.323, 12.607], [3.213, 4.81, 11.074], [6.382, 10.398, 5.741], [2.355, 1.893, 8.002], [2.623, 7.805, 10.597], [4.811, 0.149, 11.451], [5.002, 4.562, 18.819], [8.192, 1.866, 5.946], [5.107, 1.678, 10.955], [2.261, 3.598, 6.018], [1.544, 7.458, 9.44], [8.988, 4.465, 5.791], [9.674, 5.359, 11.569], [6.02, 5.697, 10.616], [4.021, 2.711, 23.03], [1.776, 5.549, 17.204], [2.732, 4.464, 23.4], [8.298, 6.05, 19.262], [1.355, 4.463, 21.931], [0.233, 9.713, 21.634], [8.013, 6.206, 21.44], [8.007, 9.708, 21.439], [5.029, 5.136, 17.267], [4.018, 9.711, 23.031], [2.239, 9.883, 14.322], [5.486, 6.212, 21.633], [5.172, 7.961, 23.452], [7.734, 6.238, 17.316], [2.759, 9.711, 21.448], [9.948, 2.46, 14.028], [10.415, 2.726, 17.607], [10.084, 0.737, 17.053], [0.189, 4.199, 14.789], [7.977, 7.96, 23.392], [6.696, 0.795, 19.775], [1.403, 8.146, 19.857], [1.354, 7.964, 21.932], [10.191, 6.442, 18.85], [2.726, 0.961, 23.402], [2.796, 2.63, 19.335], [2.98, 7.699, 17.941], [4.023, 6.211, 23.028], [9.236, 0.871, 18.926], [6.606, 4.462, 21.926], [8.765, 4.145, 19.336], [10.418, 7.964, 23.456], [5.174, 4.462, 23.453], [2.729, 7.964, 23.404], [4.34, 10.377, 16.614], [4.988, 7.829, 16.063], [9.266, 9.711, 23.023], [2.763, 6.215, 21.447], [0.236, 2.713, 21.634], [5.482, 9.713, 21.636], [2.642, 2.452, 17.295], [9.268, 2.712, 23.024], [3.571, 6.333, 16.284], [2.701, 0.786, 15.663], [5.169, 0.962, 23.455], [5.445, 1.082, 18.259], [7.976, 0.964, 23.388], [10.416, 0.962, 23.452], [2.434, 9.499, 18.834], [2.84, 4.597, 15.24], [7.979, 4.464, 23.401], [7.396, 7.906, 19.746], [6.599, 0.963, 21.923], [8.01, 2.72, 21.44], [7.89, 9.747, 19.234], [0.238, 6.214, 21.639], [10.42, 4.46, 23.454], [4.874, 2.916, 18.877], [1.353, 0.963, 21.93], [9.268, 6.21, 23.026], [3.65, 2.102, 14.709], [9.036, 9.389, 17.416], [6.602, 7.963, 21.922], [6.315, 4.95, 19.644], [1.64, 6.227, 19.108], [3.66, 0.608, 19.138], [1.28, 1.283, 19.803], [2.761, 2.709, 21.448], [1.34, 3.708, 16.444], [5.483, 2.713, 21.635], [9.932, 2.696, 19.605], [1.16, 4.106, 19.742], [1.399, 10.292, 17.291], [6.772, 5.088, 15.865], [8.2, 7.974, 16.193], [6.965, 1.218, 14.999], [4.993, 5.642, 14.741], [6.178, 9.523, 18.01], [1.619, 5.403, 13.706], [6.585, 8.822, 12.63], [7.714, 6.679, 14.693], [3.469, 4.824, 19.286], [4.432, 3.668, 13.983], [5.957, 7.107, 13.653], [0.895, 1.755, 15.394], [9.099, 4.109, 12.503], [9.271, 9.714, 12.194], [8.068, 8.439, 11.338], [7.18, 3.498, 12.462], [6.436, 1.809, 16.757], [6.716, 3.467, 14.447], [8.967, 1.298, 15.424]]}, "run_times": ["melt and quench of 2 cells with the learned potential PET-MAD, 64 runs (164 atoms): 2,557 to 7,213 s each on 4 vCPUs (AMD EPYC, Intel Xeon).", "r²SCAN relaxation, 128 runs (164 atoms): 101 to 719 s each on 16 vCPUs (AMD EPYC, Intel Xeon).", "HSE06 single point, 4 runs (164 atoms): 594 to 761 s each on 16 vCPUs (AMD EPYC, Intel Xeon)."]}